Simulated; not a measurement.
{"formula": "CsEuHgTe3", "space_group": "Cmcm", "property": "Bader charges", "method": {"name": "r²SCAN+rVV10, with Bader's analysis of the density", "program": "our DFT code", "known_error": "In our tests on over 100 crystals, our DFT code's and VASP's mean charges of an element differed by 0.01 e in the median, and by about 0.3 e at most, in perchlorates, where our DFT code's match a calculation with all the electrons."}, "notes": ["Sites are numbered by element in the order of the structure's list, and are given only where an element's atoms differ by 0.05 e or more.", "A Bader charge is not an oxidation state: in a salt it's usually smaller, and in an alloy it also counts how the atoms share the space.", "Our own script averages the atoms' charges, and gives any maximum of the density on a bond between two like atoms of a non-metal or metalloid to those atoms.", "Electrons between the atoms, as in an electride, count as an atom's unless the density has a maximum there.", "The values leave out spin–orbit coupling.", "The remaining notes are on the crystal's structure and ground state.", "r²SCAN puts Eu's filled 4f levels too high, which narrows the gap of a compound of divalent Eu or closes it, and its volume can be 5% too small."], "caution": "The crystal's structure or ground state is in some doubt; see the notes after the results.", "structure": {"cell": {"a": 4.543, "b": 16.658, "c": 11.971}, "sites": [["Cs", "4c", 0, 0.2527, 0.25], ["Eu", "4a", 0, 0, 0], ["Hg", "4c", 0, 0.5461, 0.25], ["Te", "4c", 0, 0.9362, 0.25], ["Te", "8f", 0, 0.37, 0.5477]], "relaxed_in": "r²SCAN+rVV10", "starting_structure": "a calculated one, made by putting other elements into a structure from the Materials Project or the Crystallography Open Database and relaxing it with the learned potential PET-OMat"}, "values": {"mean_charges_e": {"Cs": 0.78, "Eu": 1.54, "Hg": 0.02, "Te": -0.78}, "charges_of_unlike_sites_e": {"Te1": -0.74, "Te2": -0.8}, "mean_basin_volumes_Å3": {"Cs": 39.0, "Eu": 20.3, "Hg": 27.3, "Te": 46.6}}, "ground_state": {"method": "r²SCAN+rVV10", "program": "our DFT code", "energy_above_hull_meV_per_atom": 15, "magnetic_order": "antiferromagnetic", "kind_of_order_is_decided_in_this_method": false}, "notes_on_the_results": {"notes": ["The remaining notes are on the crystal's structure and ground state.", "The magnetic order is undecided, since the lowest states are too close to rank with confidence.", "r²SCAN+rVV10 can choose the wrong magnetic order in a metal."]}, "run_times": {"this_property": ["Our DFT code, r²SCAN+rVV10 single point with Bader charges (24 atoms, 160 k-points, spin-polarised): 8.2 min on 16 vCPUs (Intel Xeon)."]}}